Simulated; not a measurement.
{"formula": "Bi2Ge2S5", "space_group": "P-3m1", "property": "spin–orbit splittings at the band edges", "method": {"name": "r²SCAN with spin–orbit coupling", "program": "dft", "known_error": "In our tests on 11 semiconductors with no atom heavier than tellurium, r²SCAN's split-off energies were typically 5% under the measured ones (in Carrier and Wei, arXiv:cond-mat/0403409), while its gaps are usually too narrow, and its spin splittings have had only one test against measurement (Sakano et al., arXiv:1205.3005)."}, "notes": ["The bands, and so the gap, were made self-consistent with spin–orbit coupling, with no atom moved.", "The crystal has an inversion, which with time reversal keeps every level twofold, so no band's spins are split.", "Coordinates of k are in the reciprocal axes of the conventional cell.", "The remaining notes are on the crystal's structure and ground state.", "The ground state's two gaps alone don't show whether spin–orbit coupling has inverted the bands.", "Without spin–orbit coupling, the gap in r²SCAN+rVV10 of a compound of Pb, Bi or Po can be far wider than the real one, as it is in PbTe and Bi₂Te₃.", "With spin–orbit coupling a gap in r²SCAN+rVV10 is usually too narrow, unless the bands are inverted, so it needn't be nearer the real one than the gap without."], "caution": "Some of these results are doubtful; see the notes after them.", "values": {"r²SCAN_gap_without_the_coupling_eV": 0.74, "r²SCAN_gap_with_the_coupling_eV": 0.39, "valence_top_at": "near k = (0, 0.38, 0.39)", "conduction_bottom_at": "Γ", "valence_spin_splitting_meV": 0, "valence_spin_splitting_coefficient_α_eV_Å": 0, "conduction_spin_splitting_meV": 0, "conduction_spin_splitting_coefficient_α_eV_Å": 0}, "structure": {"cell": {"a": 3.925, "c": 15.658}, "sites": [["Bi", "2c", 0, 0, 0.3153], ["Ge", "2d", "1/3", "2/3", 0.0971], ["S", "1a", 0, 0, 0], ["S", "2d", "1/3", "2/3", 0.4099], ["S", "2d", "1/3", "2/3", 0.8075]], "relaxed_in": "r²SCAN+rVV10", "starting_structure": "a calculated one, made by putting other elements into a structure from the Materials Project or the Crystallography Open Database and relaxing it with the learned potential PET-OMat"}, "ground_state": {"method": "r²SCAN+rVV10", "program": "dft", "energy_above_hull_meV_per_atom": 85, "magnetic_order": "none"}, "notes_on_the_results": {"notes": ["In so narrow a gap the coupling may have inverted the bands, which this calculation doesn't check.", "Without the coupling, neither edge is a threefold level that lies clear of the other bands, so no split-off energy is given."]}, "run_times": {"this_property": ["r²SCAN single point, 2 runs (9 atoms): 2 s (72 k-points) and 5 s (225 k-points) on 4 vCPUs (AMD EPYC).", "r²SCAN single point with band energies, 3 runs (9 atoms, 144 k-points): from 4 s (bands at 15 k-points) to 10 s (bands at 96 k-points) on 4 vCPUs (AMD EPYC), summing to 19 s.", "r²SCAN+SOC single point with band energies (9 atoms, 98 k-points, with a search for the band edges): 56 s on 16 vCPUs (AMD EPYC).", "Together these used 17 vCPU-minutes."]}}